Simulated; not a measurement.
{"formula": "SrLaScO4", "space_group": "Cmc2_1", "property": "electric field gradients and quadrupole couplings", "method": {"name": "r²SCAN", "program": "dft", "known_error": "In our tests on 74 crystals, 83 quadrupole couplings of various elements lay typically 10% from the measured ones, and within 25% four times in five, though small ones can be far off."}, "notes": ["The gradients are for atoms at rest. Vzz is the tensor's principal value of largest size. A coupling is the size of eQVzz/h, for the isotope's tabulated quadrupole moment Q (Stone, IAEA, INDC(NDS)-0833, 2021). A site's number counts its element's sites in the structure's order.", "The remaining notes are on the crystal's structure and ground state.", "The gap in r²SCAN is typically 20 to 30% too narrow, by our tests."], "caution": "Some of these results are doubtful; see the notes after them.", "values": {"sites": {"Sr": {"Vzz_1e21_V_per_m2": 6.15, "asymmetry": 0.95, "isotope": "87Sr", "quadrupole_coupling_size_MHz": 45.4, "highest_NQR_line_MHz": 6.97}, "La": {"Vzz_1e21_V_per_m2": -14.6, "asymmetry": 0.36, "isotope": "139La", "quadrupole_coupling_size_MHz": 72.8, "highest_NQR_line_MHz": 15.4}, "Sc": {"Vzz_1e21_V_per_m2": 3.8, "asymmetry": 0.48, "Vzz_axis": "towards a neighbouring O", "isotope": "45Sc", "quadrupole_coupling_size_MHz": 20.2, "highest_NQR_line_MHz": 4.23}, "O1": {"Vzz_1e21_V_per_m2": 3.21, "asymmetry": 0.52, "isotope": "17O", "quadrupole_coupling_size_MHz": 1.99, "highest_NQR_line_MHz": 0.569}, "O2": {"Vzz_1e21_V_per_m2": -1.29, "asymmetry": 0.91, "isotope": "17O", "quadrupole_coupling_size_MHz": 0.801, "highest_NQR_line_MHz": 0.215}, "O3": {"Vzz_1e21_V_per_m2": -2.59, "asymmetry": 0.61, "isotope": "17O", "quadrupole_coupling_size_MHz": 1.6, "highest_NQR_line_MHz": 0.453}}}, "structure": {"cell": {"a": 5.686, "b": 12.434, "c": 5.841}, "sites": [["Sr", "4a", 0, 0.1052, 0], ["La", "4a", 0, 0.3916, 0.0285], ["Sc", "4a", 0, 0.2463, 0.5162], ["O", "4a", 0, 0.0832, 0.5735], ["O", "4a", 0, 0.4274, 0.4333], ["O", "8b", 0.2462, 0.2704, 0.7685]], "relaxed_in": "r²SCAN", "starting_structure": "a calculated one from the Materials Project"}, "ground_state": {"method": "r²SCAN", "program": "dft", "energy_above_hull_meV_per_atom": 33, "magnetic_order": "none"}, "notes_on_the_results": {"notes": ["Where the asymmetry is near 1, Vzz's sign and axis say little."]}, "run_times": {"this_property": ["r²SCAN single point with electric field gradients (14 atoms, 200 k-points): 25 s on 4 vCPUs (AMD EPYC)."]}}